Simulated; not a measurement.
{"formula": "Li2TlRhF6", "space_group": "C2/c", "property": "Bader charges", "method": {"name": "r²SCAN, with Bader's analysis of the density", "program": "our DFT code", "known_error": "In our tests on over 100 crystals, our DFT code's and VASP's mean charges of an element differed by 0.01 e in the median, and by about 0.3 e at most, in perchlorates, where our DFT code's match a calculation with all the electrons."}, "notes": ["A Bader charge is not an oxidation state: in a salt it's usually smaller, and in an alloy it also counts how the atoms share the space.", "Our own script averages the atoms' charges, and gives any maximum of the density on a bond between two like atoms of a non-metal or metalloid to those atoms.", "The values leave out spin–orbit coupling.", "The remaining notes are on the crystal's structure and ground state.", "In our tests on compounds of Rh, Ir, Pd, Pt or Au with oxygen or a halogen, the gap in r²SCAN was typically 30 to 50% narrower than HSE06's, which may itself be too wide."], "structure": {"cell": {"a": 8.328, "b": 10.577, "c": 6.081, "beta": 89.92}, "sites": [["Li", "8f", 0.1501, 0.1009, 0.329], ["Tl", "4e", 0, 0.4061, 0.25], ["Rh", "4e", 0, 0.8091, 0.25], ["F", "8f", 0.0585, 0.1864, 0.0642], ["F", "8f", 0.1502, 0.3278, 0.6686], ["F", "8f", 0.1559, 0.0555, 0.6679]], "relaxed_in": "r²SCAN", "starting_structure": "a calculated one from the Alexandria database"}, "values": {"mean_charges_e": {"Li": 0.92, "Tl": 0.88, "Rh": 1.67, "F": -0.73}, "mean_basin_volumes_Å3": {"Li": 3.1, "Tl": 29.1, "Rh": 12.1, "F": 14.4}}, "ground_state": {"method": "r²SCAN", "program": "our DFT code", "energy_above_hull_meV_per_atom": 41, "magnetic_order": "none"}, "run_times": {"this_property": ["Our DFT code, r²SCAN single point with Bader charges (20 atoms, 144 k-points): 9 s on 16 vCPUs (Intel Xeon)."]}}